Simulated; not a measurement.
{"formula": "Rb2VO(P2O7)", "space_group": "P2_12_12_1", "property": "band gap and magnetic moments under pressure", "method": {"name": "r²SCAN+U (U = 1 eV on V), from cells of slightly less and more volume with the shape and atoms relaxed, at 0 K", "program": "dft", "known_error": "In our tests of r²SCAN on nine mostly stiff crystals without moments, the gap's dE/d ln V was on average 1.0 eV from the measured one and its dE/dP 7 meV per GPa, though a soft crystal's error per GPa can be many times that, and those tests say nothing of a magnet's slopes."}, "notes": ["The remaining notes are on the crystal's structure and ground state.", "r²SCAN+U can choose the wrong magnetic order, or give one to a crystal that really has none.", "A U can give moments to a compound with one d electron that really has none, as it does the metal SrVO₃, and VO₂, whose ions really pair."], "caution": "Some of these results are doubtful; see the notes after them.", "structure": {"cell": {"a": 7.078, "b": 9.113, "c": 12.975}, "sites": [["Rb", "4a", 0.2269, 0.1702, 0.4079], ["Rb", "4a", 0.2285, 0.6085, 0.5912], ["V", "4a", 0.2471, 0.2414, 0.8081], ["P", "4a", 0.0056, 0.0282, 0.6521], ["P", "4a", 0.088, 0.0118, 0.1627], ["O", "4a", 0.0104, 0.6591, 0.3197], ["O", "4a", 0.0289, 0.9248, 0.0712], ["O", "4a", 0.055, 0.5609, 0.9553], ["O", "4a", 0.0542, 0.1694, 0.7123], ["O", "4a", 0.0908, 0.9254, 0.2647], ["O", "4a", 0.1335, 0.4379, 0.7834], ["O", "4a", 0.1765, 0.195, 0.9204], ["O", "4a", 0.1954, 0.9299, 0.6494]], "relaxed_in": "r²SCAN+U (U = 1 eV on V)", "starting_structure": "a measured one from the Crystallography Open Database"}, "values": {"gap_slope_with_pressure_meV_per_GPa": 25.1, "gap_slope_with_log_volume_eV": -0.81, "least_direct_gap_slope_with_log_volume_eV": -0.92, "log_moment_slope_with_log_volume": 0.05, "hydrostatic_bulk_modulus_GPa": 32.5}, "ground_state": {"method": "r²SCAN+U", "program": "dft", "energy_above_hull_meV_per_atom": 0, "band_gap_eV": 2.66, "magnetic_order": "ferromagnetic", "kind_of_order_is_decided_in_this_method": false}, "notes_on_the_results": {"notes": ["With 2% less and more volume (steps of 0.02 in ln V), and the shape and atoms relaxed, in the same magnetic order, the pressure changes by +0.69 and −0.61 GPa, which is a bulk modulus of 32.5 GPa. Each 1% of volume changes a by 0.22%, b by 0.17% and c by 0.61%.", "The r²SCAN+U gap changes by +16 meV when squeezed and by −17 meV when stretched, so dE/d ln V is −0.81 eV and dE/dP is 25.1 meV per GPa.", "The least direct gap changes by +18 meV when squeezed and by −19 meV when stretched, so its dE/d ln V is −0.92 eV and its dE/dP is 28.2 meV per GPa.", "The integral of the spin density's size, which is 0.10 μB per atom, changes by −0.11% when squeezed and by +0.11% when stretched, so d ln m/d ln V is 0.05. The net moment doesn't change.", "A slope of under 1 eV in the volume is within the method's error, so even its sign is unsure.", "The remaining notes are on the crystal's structure and ground state.", "The magnetic order is undecided, since the lowest states are too close to rank with confidence."]}, "run_times": {"this_property": ["r²SCAN+U relaxation in a fixed cell, 6 runs (52 atoms, 48 k-points, spin-polarised): from 2.0 min (4 steps) to 8.6 min (8 steps) on 16 vCPUs, summing to 25 min.", "r²SCAN+U single point with band energies, 3 runs (52 atoms, 48 k-points, spin-polarised): from 58 s to 3.1 min (both of those: bands at 20 k-points) on 16 vCPUs, summing to 6.1 min.", "Together these used 8.3 vCPU-hours."]}}